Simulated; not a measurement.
{"formula": "Na3SbS3", "space_group": "P2_13", "property": "piezoelectric response", "method": {"name": "r²SCAN, from the Berry phases and stresses of strained cells, the Born charges and the vibrations at Γ, at 0 K", "program": "dft", "known_error": "In our tests of r²SCAN on three crystals like wurtzite, d₃₃ was 2 to 20% from the measured one, and a soft crystal's coefficients, or those whose electrons' and atoms' parts largely cancel, can be much further off."}, "notes": ["The coefficients are the independent ones of one domain, in Voigt's notation, with x along a and y in the plane of a and b. e is for a held strain, and d for a free crystal. Both change sign in the inverted crystal.", "The values leave out spin–orbit coupling.", "The remaining notes are on the crystal's structure and ground state.", "A real form can lie above another if it is made at high pressure or temperature. DFT can also misrank two forms, as r²SCAN puts rutile above anatase, and hcp Co above bcc.", "The gap in r²SCAN is typically 20 to 30% too narrow, by our tests."], "structure": {"cell": {"a": 8.661}, "sites": [["Na", "4a", 0.0603, 0.0603, 0.0603], ["Na", "4a", 0.5691, 0.5691, 0.5691], ["Na", "4a", 0.8261, 0.8261, 0.8261], ["Sb", "4a", 0.2843, 0.2843, 0.2843], ["S", "12b", 0.0146, 0.2496, 0.3574]], "relaxed_in": "r²SCAN", "starting_structure": "a calculated one from the Materials Project"}, "values": {"largest_longitudinal_e_C_per_m2": 0.17, "largest_longitudinal_d_pC_per_N": 6.3, "largest_shear_d_pC_per_N": 11.0, "size_of_hydrostatic_d_pC_per_N": 0.0, "largest_longitudinal_g_mV_m_per_N": 60.4, "largest_thickness_coupling_k2_percent": 0.6, "largest_shear_thickness_coupling_k2_percent": 1.5, "largest_clamped_film_e31f_C_per_m2": 0.16, "largest_harvesting_figure_GPa": 0.25, "e_C_per_m2": {"e14": 0.14}, "d_pC_per_N": {"d14": 11.0}, "elastic_constants_GPa": {"C11": 42.7, "C12": 16.3, "C44": 13.1}}, "ground_state": {"method": "r²SCAN", "program": "dft", "energy_above_hull_meV_per_atom": 8, "magnetic_order": "none"}, "notes_on_the_results": {"notes": ["The longitudinal e is largest in size along [111], at +0.17 C/m². Of that, −0.02 comes from the electrons with the atoms held, and +0.19 from the atoms' shifts, to which the vibration at 316 cm⁻¹ (78% S and 19% Sb, by kinetic energy) gives +0.11.", "A plate's most nearly longitudinal thickness vibration has a coupling k² of up to 0.6%, with the plate's normal along [111]. Along it, the static permittivity with the cell held is 11.7, and the stiffness against stretching is 43 GPa. A shear thickness vibration's k² is up to 1.5%, with the normal along (x, y, z) = (0.71, 0.00, 0.71). Its motion is along (x, y, z) = (0.00, 1.00, 0.00), with an e of 0.14 C/m² in size and a stiffness at zero field of 13.1 GPa. The static permittivity along that normal is 11.7.", "In a film that its substrate holds in the plane, the transverse coefficient e₃₁,f, which is the charge on its faces for a stretch in the plane, is up to 0.16 C/m² in size, with the film's normal along (x, y, z) = (0.43, 0.43, 0.79). With that normal, e₃₁,f is −0.16 C/m² for a stretch along (x, y, z) = (0.71, −0.71, 0.00), against −0.06 for one across that. Of the −0.16, +0.02 comes from the electrons with the atoms held, and −0.18 from the atoms' shifts, to which the vibration at 316 cm⁻¹ (78% S and 19% Sb, by kinetic energy) gives −0.11. The harvesting figure e₃₁,f²/ε is up to 0.25 GPa, with the normal along (x, y, z) = (0.44, 0.44, 0.79), where the film's relative permittivity is 11.8.", "In size, the largest longitudinal d is 6.3 pC/N, along [111]. The largest voltage coefficient g of a plate with electrodes on its faces, which is d over the free crystal's permittivity, both along its normal, is 60.4 mV m/N, along [111]. The largest shear coefficient of any cut is 11.0 pC/N in size, with the field along [001], and the shear in the plane normal to the field. The crystal isn't polar, so an equal pressure on all sides gives no polarisation.", "The remaining notes are on the crystal's structure and ground state.", "The crystal lies 8 meV per atom above another structure of this formula, one built by analogy with a form of Na₃SbO₃, in space group I-43m."]}, "run_times": {"this_property": ["r²SCAN DFPT Γ-point phonons, permittivity and Born charges with their ground state (28 atoms, 32 k-points, further k-points of its own for the field's response): 62 s on 16 vCPUs (AMD EPYC).", "r²SCAN single point with Berry-phase polarisation, 3 runs (28 atoms, 3×3×3 k-mesh): 37 to 75 s each on 4 vCPUs (Intel Xeon), summing to 3.1 min.", "Together these used 29 vCPU-minutes."]}}